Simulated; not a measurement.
{"formula": "Sr2GaTaO6", "space_group": "Fm-3m", "property": "orbital make-up of the electronic states", "method": {"name": "r²SCAN, with Löwdin's projections of the states", "program": "our DFT code", "known_error": "In our tests on 61 crystals, our DFT code and VASP agreed within 0.05 eV on a centre and 1 point on a share nine times in ten, but another choice of orbitals often changes a share by 10 to 60% of itself, and typically moves a centre by 0.1 eV, or by 0.3 for an early metal's d and 0.7 for a metal's p."}, "notes": ["Our DFT code projects the states on free atoms' orbitals, made orthogonal by Löwdin's method, and our own script averages over energy, so counts and shares are approximate.", "A shell's centre is the mean energy of the middle 80% of its filled states, over all its element's atoms, and its marks are the means around their 10% and 90% points. Its count includes its share of the bonds, so a formally empty shell has one too.", "What a shell has below the lowest energy that is counted, as in the 2s bands of N, O and F, is left out, so its count can be short.", "Energies are from the valence-band top, and states are counted down to −12 eV, or −17 for Ga 4s. A shell may have gaps between its marks, so its centre is a mean and needn't be a level. Weight in a distant band can pull a mark far out, and the centre too.", "The shares of the highest filled and the lowest empty state are means over any states that are degenerate with them. Those within 0.3 eV can differ, since a flatter band nearby can outweigh that state.", "The rest of the states lies in shells that aren't named, such as most elements' outer s, or in no orbital, as between the atoms. Most metals' empty p shells aren't projected on, so their neighbours' counts and shares take in part of that weight.", "The empty d shell of Sr is projected on for the shares, and not for the counts.", "The d shell of Sr is wide enough to take in part of the neighbours' states, so its weight in the filled states can be too high.", "These states are calculated without spin–orbit coupling, which would split Ta 5d.", "The remaining notes are on the crystal's structure and ground state.", "A measured crystal that otherwise matches it is reported with a distortion to a lower symmetry, which the calculated one lacks.", "In a wide-gap oxide of Ti, V, Nb, Ta, Mo or W, the gap in r²SCAN is typically 0 to 15% below the measured edge of absorption, by our tests.", "With spin–orbit coupling a gap in r²SCAN is usually too narrow, so it needn't be nearer the real one than the gap without."], "structure": {"cell": {"a": 7.892}, "sites": [["Sr", "8c", 0.25, 0.25, 0.25], ["Ga", "4a", 0, 0, 0], ["Ta", "4b", 0.5, 0.5, 0.5], ["O", "24e", 0.2498, 0, 0]], "relaxed_in": "r²SCAN", "starting_structure": "a calculated one from the Open Quantum Materials Database"}, "values": {"filled_shells": {"Ga 4s": {"electrons_per_atom": 0.5, "centre_eV": -6.33, "lower_mark_eV": -6.7, "upper_mark_eV": -4.8}, "Ga 4p": {"electrons_per_atom": 0.7, "centre_eV": -4.06, "lower_mark_eV": -4.9, "upper_mark_eV": -1.8}, "Ta 5d": {"electrons_per_atom": 2.4, "centre_eV": -3.69, "lower_mark_eV": -5.1, "upper_mark_eV": -2.4}, "O 2p": {"electrons_per_atom": 5.1, "centre_eV": -2.15, "lower_mark_eV": -4.7, "upper_mark_eV": -0.6}}, "shares_within_0.3_eV_of_the_valence_band_top_percent": {"O 2p": 98, "Sr 4d": 2, "the rest": 1}, "shares_within_0.3_eV_of_the_conduction_band_bottom_percent": {"Ta 5d": 67, "O 2p": 18, "Sr 4d": 10, "Ga 4p": 1, "the rest": 5}, "shares_of_the_highest_filled_state_percent": {"O 2p": 99, "the rest": 1}, "shares_of_the_lowest_empty_state_percent": {"Ta 5d": 60, "O 2p": 21, "Sr 4d": 12, "the rest": 7}}, "ground_state": {"method": "r²SCAN", "program": "our DFT code", "energy_above_hull_meV_per_atom": 0, "magnetic_order": "none"}, "run_times": {"this_property": ["Our DFT code, r²SCAN single point with density of states, 2 runs (10 atoms, 6×6×6 k-mesh, 12×12×12 k-mesh for the density of states): 13 s each on 4 vCPUs (AMD EPYC).", "Of these, the runs added for the analysis of the shells (methods run: r²SCAN) used 52 vCPU-seconds.", "Of these, the runs added for the analysis of the band edges (methods run: r²SCAN) used 52 vCPU-seconds.", "A calculation may also rest on runs that weren't added for it."]}}